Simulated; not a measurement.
{"material": "amorphous SiO₂/largely crystalline HfO₂ with an oxide layer of 75% Li and 25% Y", "family": "dipole layers between amorphous silica and largely crystalline hafnia", "design": {"dopant": "Y", "codopant": "Li", "share": 75}, "added_cations_1e14_per_cm2": {"Li": 5.44, "Y": 1.81}, "method": "Learned potentials made this structure. NEP89 quenched the two films, and PET-MAD relaxed them, and then, with every mass set to 25 u, melted the middle of the stack at 5000 K, held it at 3200 K for 4.5 ps, cooled it to 1400 K in 9 ps and then to 100 K, and relaxed it. r²SCAN at 500 eV (PAW, Γ point, dipole correction) then relaxed it for up to 12 steps, towards 0.12 eV/Å. Atoms tagged 0 stayed where the potentials put them, and those tagged 2 moved as one body. The undoped stacks' and crystalline oxides' values were calculated beforehand in the DFT code, with the same PAW files. A threshold shift is the vacuum step of a blank, which is the same stack with a layer of HfO₂, less this stack's.", "check_against_measurements": "This method missed its check: for six elements, differences between mean shifts were 0.32 V off, where 0.25 was allowed and predicting no change gives 0.44. That supports a large change's direction, and not its size. The other quantities are unchecked. No measured shift was compared for Li. Measured with Y alone, in other stacks: −0.14 V for 0.1 nm of its oxide, and −0.22 V for 0.7 nm (Zheng et al., IEEE Transactions on Electron Devices, 2022).", "limits": "There is no silicon channel, gate metal or fixed charge, and the layer was put at the interface by hand. The potentials have no explicit long-range electrostatics. PET-MAD's energies favour large dipoles more than r²SCAN's do, so it probably exaggerates differences between layers. The slab's free faces can set its gap. The melt's height is fixed by an assumed volume for each oxide, which the added thickness mostly repeats.", "note": "This is one small glass. Its step scatters from glass to glass by 0.6 to 1.2 V, depending on the layer, so only the mean of many is a prediction. A state's shares are as the DFT code divides it among the atoms, and another division would give other shares.", "zero_of_the_shifts": "The blank only adds HfO₂ to HfO₂, which should shift nothing, yet its vacuum step lies 0.26 ± 0.05 V from that of the stack with no layer, for an unknown cause. So the zero of these shifts is unsure by about that much, and those from the blank were mostly more negative than the measured ones.", "threshold_shift_of_all_cells_V": {"mean": -0.751, "standard_error": 0.082, "cells": 127, "mean_from_the_stack_with_no_layer": -0.49}, "r2SCAN": {"vacuum_step_hafnia_less_silica_eV": -1.458, "slab_gap_eV": 3.926, "highest_filled_state_shares": {"Si": 0.02, "O": 0.94, "Hf": 0.01, "Li": 0.03, "Y": 0.01}, "lowest_empty_state_shares": {"Si": 0.0, "O": 0.39, "Hf": 0.61, "Li": 0.0, "Y": 0.0}, "threshold_shift_V": 0.607, "largest_force_left_eV_per_angstrom": 0.978, "dopants": {"Li": {"effective_coordination_number": 3.02, "oxygen_bond_angstrom": 1.923, "share_of_its_oxygens_on_Si": 0.5, "share_of_its_oxygens_on_Hf": 0.5}, "Y": {"effective_coordination_number": 5.16, "oxygen_bond_angstrom": 2.226, "share_of_its_oxygens_on_Si": 0.5, "share_of_its_oxygens_on_Hf": 0.5}}, "Si_O_Si_bridges": 44, "oxygens_on_one_Si": 8, "O_O_bonds": 0}, "structure_from_the_learned_potentials": {"cell_angstrom": [10.5, 10.5, 28.0], "elements": "Si O Si O O O O O O Si O O O O Si Si O Si O Si O O O O Si O Si Si O O Si O O Si Si Si O O O Si O Si O O O Si Si Si Si O O O O O O O O O O O Si Si O O Si O O Si O O O O O O O Hf Hf O O Hf O O O Hf O O Hf O Hf O O Hf O Hf O O Hf Hf O O Hf O O Hf O O O O Hf Hf Hf O O O O O Hf O Hf O O O O O O O O Hf Hf O O O Hf Hf Hf O O O O O O Hf Hf O Li Li O O Li Y Li Li O Li Y O O O", "tags": "00010100001101010001111001111001111101100101001000011001000111011110001111212111112121212121211111221211212122221112212222211211122122121222122211111111111111", "positions_angstrom": [[9.522, 5.212, 6.462], [1.116, 10.161, 7.673], [8.882, 2.516, 6.456], [1.655, 9.569, 11.736], [2.77, 6.05, 5.63], [7.687, 3.375, 12.304], [8.828, 3.955, 5.678], [6.67, 3.954, 9.028], [2.35, 8.626, 5.748], [1.227, 9.735, 6.083], [9.849, 8.641, 12.678], [9.229, 5.261, 12.878], [7.623, 1.512, 6.188], [4.624, 8.36, 10.069], [9.323, 7.994, 6.402], [3.276, 4.438, 9.227], [2.025, 3.406, 5.367], [4.542, 7.228, 8.913], [2.175, 1.933, 7.418], [2.598, 0.261, 11.215], [7.917, 9.83, 13.966], [0.725, 1.907, 9.503], [2.14, 1.774, 11.68], [5.944, 7.46, 8.094], [6.15, 8.318, 6.714], [4.069, 10.394, 11.756], [8.131, 5.748, 14.083], [9.91, 8.24, 9.453], [2.742, 0.299, 9.593], [8.635, 5.38, 7.83], [1.447, 2.0, 5.961], [6.294, 9.206, 12.098], [5.977, 2.135, 10.841], [7.298, 10.392, 12.602], [9.052, 4.061, 11.788], [1.195, 2.785, 10.786], [1.71, 0.561, 5.24], [4.193, 3.147, 9.403], [4.186, 7.837, 12.554], [3.375, 7.465, 6.198], [9.518, 6.581, 5.62], [6.239, 2.607, 12.351], [7.717, 8.217, 6.294], [4.097, 5.81, 9.658], [3.365, 7.484, 7.824], [2.111, 4.739, 6.344], [0.696, 8.249, 11.971], [8.258, 4.146, 8.805], [6.875, 0.624, 7.355], [3.033, 4.495, 7.639], [9.944, 7.774, 7.908], [8.046, 0.281, 11.152], [10.47, 3.24, 11.757], [5.924, 9.937, 6.807], [8.842, 2.826, 8.053], [10.12, 9.879, 9.688], [4.935, 7.755, 5.743], [0.576, 4.932, 6.842], [10.242, 9.147, 5.714], [0.436, 7.522, 10.477], [8.485, 10.029, 9.779], [5.717, 2.697, 9.384], [5.98, 1.523, 8.347], [8.304, 8.378, 9.857], [4.791, 8.938, 11.584], [8.895, 4.498, 10.24], [6.868, 6.521, 13.576], [1.67, 0.915, 8.57], [10.326, 1.927, 6.084], [8.086, 10.448, 8.2], [2.02, 4.137, 10.257], [1.48, 7.2, 12.942], [6.345, 1.34, 16.789], [1.858, 4.143, 15.335], [1.474, 4.594, 22.755], [1.413, 9.902, 17.074], [8.479, 6.039, 21.225], [3.276, 0.519, 17.104], [9.987, 8.892, 17.221], [10.416, 7.506, 18.599], [5.01, 3.885, 15.813], [1.485, 0.894, 19.132], [6.722, 2.203, 20.749], [3.679, 4.089, 14.455], [1.467, 2.15, 22.693], [2.681, 8.157, 16.705], [3.223, 3.446, 22.332], [1.469, 6.129, 19.069], [6.724, 3.453, 22.336], [10.453, 6.218, 17.03], [4.977, 9.844, 22.752], [3.272, 1.862, 18.634], [10.221, 7.446, 20.734], [3.165, 7.408, 18.497], [8.483, 1.297, 18.992], [4.786, 8.651, 18.367], [10.379, 2.132, 18.486], [5.261, 10.096, 16.937], [6.727, 10.173, 20.939], [8.48, 9.851, 22.75], [6.621, 2.164, 18.572], [3.227, 4.917, 20.94], [6.66, 6.382, 17.025], [6.611, 7.668, 18.588], [10.224, 10.172, 20.928], [1.794, 3.221, 18.269], [3.222, 2.196, 20.744], [10.485, 0.928, 16.98], [4.977, 0.787, 21.23], [10.227, 8.7, 22.318], [1.475, 0.784, 21.217], [10.216, 2.2, 20.738], [5.062, 0.845, 19.116], [5.015, 3.438, 12.993], [9.892, 3.848, 17.524], [8.475, 2.158, 22.701], [4.977, 6.035, 21.228], [7.917, 4.496, 15.148], [3.228, 8.698, 22.322], [6.737, 7.451, 20.743], [3.231, 7.444, 20.739], [3.229, 10.169, 20.931], [4.971, 4.596, 22.76], [3.314, 5.652, 17.27], [5.027, 6.25, 19.128], [1.476, 7.403, 22.687], [7.102, 9.284, 17.592], [1.421, 4.814, 17.166], [8.545, 5.314, 16.932], [8.487, 7.407, 22.7], [6.726, 4.923, 20.946], [4.958, 9.191, 15.245], [8.475, 0.791, 21.223], [1.476, 6.03, 21.221], [5.233, 4.918, 17.516], [4.97, 2.153, 22.706], [4.763, 3.305, 18.594], [4.982, 7.404, 22.698], [8.476, 4.601, 22.757], [10.226, 4.917, 20.936], [7.165, 3.962, 17.811], [6.732, 8.701, 22.328], [10.222, 3.447, 22.328], [1.478, 9.844, 22.742], [6.415, 8.392, 14.102], [6.716, 2.913, 15.573], [8.502, 6.585, 18.903], [3.673, 5.918, 14.034], [5.232, 6.3, 13.063], [3.059, 8.192, 14.56], [8.691, 10.343, 17.576], [0.303, 5.947, 13.763], [1.245, 9.506, 15.087], [2.966, 6.451, 12.193], [9.646, 8.855, 14.795], [9.097, 6.685, 15.023], [1.551, 8.717, 18.83], [6.528, 1.235, 13.145]]}, "structure_after_r2SCAN": {"cell_angstrom": [10.5, 10.5, 28.0], "elements": "Si O Si O O O O O O Si O O O O Si Si O Si O Si O O O O Si O Si Si O O Si O O Si Si Si O O O Si O Si O O O Si Si Si Si O O O O O O O O O O O Si Si O O Si O O Si O O O O O O O Hf Hf O O Hf O O O Hf O O Hf O Hf O O Hf O Hf O O Hf Hf O O Hf O O Hf O O O O Hf Hf Hf O O O O O Hf O Hf O O O O O O O O Hf Hf O O O Hf Hf Hf O O O O O O Hf Hf O Li Li O O Li Y Li Li O Li Y O O O", "tags": "00010100001101010001111001111001111101100101001000011001000111011110001111212111112121212121211111221211212122221112212222211211122122121222122211111111111111", "positions_angstrom": [[9.522, 5.212, 6.462], [1.116, 10.161, 7.673], [8.882, 2.516, 6.456], [1.631, 9.657, 11.631], [2.77, 6.05, 5.63], [7.877, 3.229, 12.273], [8.828, 3.955, 5.678], [6.67, 3.954, 9.028], [2.35, 8.626, 5.748], [1.227, 9.735, 6.083], [10.231, 8.32, 12.741], [9.431, 5.219, 12.746], [7.623, 1.512, 6.188], [4.638, 8.362, 10.045], [9.323, 7.994, 6.402], [3.306, 4.419, 9.217], [2.025, 3.406, 5.367], [4.542, 7.228, 8.913], [2.175, 1.933, 7.418], [2.739, 0.211, 11.165], [8.214, 9.77, 13.84], [0.779, 1.886, 9.533], [2.356, 1.745, 11.632], [5.944, 7.46, 8.094], [6.15, 8.318, 6.714], [4.109, 10.148, 11.824], [8.509, 5.58, 14.126], [9.962, 8.266, 9.434], [2.824, 0.295, 9.536], [8.635, 5.38, 7.83], [1.447, 2.0, 5.961], [6.447, 9.15, 12.041], [6.07, 2.058, 10.83], [7.452, 10.32, 12.557], [9.208, 3.973, 11.755], [1.33, 2.732, 10.807], [1.71, 0.561, 5.24], [4.234, 3.143, 9.418], [4.628, 7.445, 12.452], [3.375, 7.465, 6.198], [9.518, 6.581, 5.62], [6.411, 2.533, 12.329], [7.717, 8.217, 6.294], [4.1, 5.807, 9.66], [3.365, 7.484, 7.824], [2.111, 4.739, 6.344], [0.987, 8.186, 11.828], [8.258, 4.146, 8.805], [6.875, 0.624, 7.355], [3.033, 4.495, 7.639], [9.944, 7.774, 7.908], [8.131, 0.306, 11.115], [10.593, 3.114, 11.763], [5.924, 9.937, 6.807], [8.842, 2.826, 8.053], [10.154, 9.906, 9.635], [4.935, 7.755, 5.743], [0.576, 4.932, 6.842], [10.242, 9.147, 5.714], [0.568, 7.547, 10.34], [8.531, 10.034, 9.748], [5.752, 2.679, 9.404], [5.98, 1.523, 8.347], [8.367, 8.387, 9.885], [4.946, 8.749, 11.596], [8.98, 4.413, 10.214], [7.086, 6.1, 13.713], [1.67, 0.915, 8.57], [10.326, 1.927, 6.084], [8.086, 10.448, 8.2], [2.078, 4.121, 10.265], [1.94, 7.098, 12.537], [6.761, 0.138, 16.665], [2.165, 3.067, 15.137], [1.899, 3.328, 22.588], [1.826, 8.762, 17.114], [8.904, 4.773, 21.057], [3.689, -0.615, 17.021], [10.432, 7.838, 17.329], [10.842, 6.297, 18.447], [5.461, 2.779, 15.571], [1.858, -0.339, 18.927], [7.147, 0.937, 20.582], [3.966, 3.674, 14.556], [1.892, 0.884, 22.525], [3.083, 7.118, 16.586], [3.648, 2.18, 22.164], [1.917, 4.854, 18.833], [7.149, 2.187, 22.168], [10.775, 5.09, 16.815], [5.402, 8.578, 22.584], [3.677, 0.731, 18.487], [10.646, 6.18, 20.566], [3.575, 6.179, 18.288], [8.895, 0.082, 18.869], [5.178, 7.432, 18.285], [10.771, 0.936, 18.303], [5.64, 8.954, 16.921], [7.152, 8.907, 20.771], [8.905, 8.585, 22.582], [7.045, 0.965, 18.428], [3.652, 3.651, 20.772], [7.035, 5.2, 16.938], [6.981, 6.462, 18.467], [10.648, 8.906, 20.76], [2.192, 2.003, 18.016], [3.647, 0.93, 20.576], [10.734, -0.219, 16.774], [5.402, -0.479, 21.062], [10.652, 7.434, 22.15], [1.9, -0.482, 21.049], [10.641, 0.934, 20.57], [5.48, -0.361, 18.961], [5.202, 3.405, 12.907], [10.307, 2.662, 17.384], [8.9, 0.892, 22.534], [5.402, 4.769, 21.061], [8.605, 4.193, 15.014], [3.653, 7.432, 22.154], [7.162, 6.185, 20.575], [3.656, 6.178, 20.572], [3.654, 8.903, 20.764], [5.396, 3.33, 22.592], [3.748, 4.444, 16.846], [5.373, 4.99, 18.955], [1.901, 6.137, 22.52], [7.492, 8.1, 17.536], [1.717, 3.637, 16.957], [8.91, 4.138, 16.934], [8.912, 6.141, 22.532], [7.151, 3.658, 20.778], [5.348, 8.411, 15.112], [8.9, -0.475, 21.056], [1.901, 4.764, 21.053], [5.668, 3.686, 17.312], [5.395, 0.887, 22.538], [5.183, 2.098, 18.422], [5.407, 6.138, 22.53], [8.901, 3.335, 22.589], [10.651, 3.652, 20.768], [7.577, 2.75, 17.692], [7.157, 7.435, 22.16], [10.647, 2.181, 22.16], [1.903, 8.578, 22.575], [6.702, 7.922, 13.842], [6.588, 1.232, 15.122], [8.922, 5.36, 18.78], [3.824, 5.482, 14.032], [5.489, 5.731, 13.05], [3.388, 7.587, 14.398], [9.071, 9.07, 17.706], [0.247, 6.439, 13.333], [1.615, 8.692, 15.108], [3.302, 6.144, 11.833], [9.94, 8.774, 14.823], [9.44, 6.701, 14.821], [2.024, 7.442, 18.789], [6.636, 1.137, 13.16]]}, "run_times": ["melt and quench of 2 cells with the learned potential PET-MAD, 64 runs (158 atoms): 1,985 to 5,179 s each on 4 vCPUs (AMD EPYC, Intel Xeon).", "r²SCAN relaxation, 127 runs (158 atoms): 90 to 595 s each on 16 vCPUs (AMD EPYC, Intel Xeon).", "HSE06 single point, 4 runs (158 atoms): 403 to 1,016 s each on 16 vCPUs (AMD EPYC, Intel Xeon)."]}